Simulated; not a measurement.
{"formula": "La2GeB2O8", "space_group": "Pbcn", "property": "band gap", "method": {"name": "HSE06, without phonons or spin–orbit coupling, but for the values that name the coupling", "program": "dft"}, "notes": ["HSE06's band edges were sought on its k-mesh, at points where the ground state's bands lie at or near their edges, and where its own levels pointed to a narrower gap. So a place that symmetry doesn't fix is usually taken from those bands, and is only rough.", "Coordinates of k are in the reciprocal axes of the conventional cell."], "structure": {"cell": {"a": 13.911, "b": 4.55, "c": 9.665}, "sites": [["La", "8d", 0.1404, 0.041, 0.0263], ["Ge", "4c", 0, 0.5783, 0.25], ["B", "8d", 0.2005, 0.4653, 0.2947], ["O", "8d", 0.0051, 0.2057, 0.8971], ["O", "8d", 0.1056, 0.3588, 0.2338], ["O", "8d", 0.193, 0.4614, 0.4425], ["O", "8d", 0.2226, 0.235, 0.7387]], "relaxed_in": "r²SCAN", "starting_structure": "a guess, made by putting other elements into another crystal's structure, and relaxing or resizing it with learned potentials"}, "values": {"band_gap_eV": 6.47, "gap_type": "indirect, but nearly direct", "valence_top_at": "near k = (0, 0, 0.22)", "conduction_bottom_at": "Γ", "least_direct_gap_eV": 6.48, "least_direct_gap_at": "Γ", "band_gap_with_spin_orbit_eV": 6.46}, "ground_state": {"method": "r²SCAN", "program": "dft", "energy_above_hull_meV_per_atom": 2, "band_gap_eV": 5.3, "magnetic_order": "none"}, "notes_on_the_results": {"notes": ["At their nearest, the two edges' k-points lie 0.14 Å⁻¹ apart.", "The gap with spin–orbit coupling is HSE06's, less the 0.01 eV that the coupling takes from the gap in r²SCAN on this structure."], "on_the_method": {"known_error": "In our tests on 19 crystals other than halides to which it gave over 6 eV, HSE06 missed the measured gap, mostly an edge of absorption, by 0.65 eV on average, and was usually too narrow."}}, "run_times": {"this_property": ["HSE06 single point with band energies (52 atoms, 8 k-points, bands at 5 k-points): 35 s on 16 vCPUs (AMD EPYC).", "r²SCAN+SOC single point with band energies (52 atoms, 16 k-points, with a search for the band edges over many further k-points): 53 s on 16 vCPUs (AMD EPYC).", "Together these used 23 vCPU-minutes.", "Of these, the runs added for a study of the band edges with spin–orbit coupling (methods run: r²SCAN+SOC) used 14 vCPU-minutes.", "A calculation may also rest on runs that weren't added for it."]}}